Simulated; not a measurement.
{"formula": "MnNbSe4", "space_group": "P2/m", "property": "orbital make-up of the electronic states", "method": {"name": "r²SCAN+rVV10, with Löwdin's projections of the states", "program": "our DFT code", "known_error": "In our tests on 61 crystals, our DFT code and VASP agreed within 0.05 eV on a centre and 1 point on a share nine times in ten, but another choice of orbitals often changes a share by 10 to 60% of itself, and typically moves a centre by 0.1 eV, or by 0.3 for an early metal's d and 0.7 for a metal's p."}, "notes": ["Our DFT code projects the states on free atoms' orbitals, made orthogonal by Löwdin's method, and our own script averages over energy, so counts and shares are approximate.", "A shell's centre is the mean energy of the middle 80% of its filled states, over all its element's atoms, and its marks are the means around their 10% and 90% points. Its count includes its share of the bonds, so a formally empty shell has one too.", "Energies are from the Fermi level, and states are counted down to −12 eV, or −17 for Nb 4d and Se 4p. A shell may have gaps between its marks, so its centre is a mean and needn't be a level. Weight in a distant band can pull a mark far out, and the centre too.", "Densities of states are of both spins, and are converged to about 5%, except beside narrow peaks and in dips. Those at the Fermi level are averaged over about 0.1 eV, so beside a steep edge they take in its tail.", "The rest of the states lies in shells that aren't named, such as most elements' outer s, or in no orbital, as between the atoms. Most metals' empty p shells aren't projected on, so their neighbours' counts and shares take in part of that weight.", "These states are calculated without spin–orbit coupling, which would split Se 4p.", "The remaining notes are on the crystal's structure and ground state.", "Without a U, r²SCAN+rVV10 can turn an insulating sulfide or selenide with moments into a metal, as r²SCAN did GaV₄S₈ in our tests, though most such metals had no gap in HSE06 either.", "r²SCAN+rVV10 can give a metal moments that are too large, or that the real one lacks, and can choose the wrong order."], "structure": {"cell": {"a": 6.24, "b": 3.568, "c": 6.025, "beta": 90.11}, "sites": [["Mn", "1a", 0, 0, 0], ["Nb", "1e", 0.5, 0.5, 0], ["Se", "2m", 0.3264, 0, 0.7426], ["Se", "2n", 0.1639, 0.5, 0.2448]], "relaxed_in": "r²SCAN+rVV10", "starting_structure": "a calculated one from the Alexandria database"}, "values": {"filled_shells": {"Mn 3d": {"electrons_per_atom": 5.3, "centre_eV": -3.57, "lower_mark_eV": -4.8, "upper_mark_eV": -1.8}, "Nb 4d": {"electrons_per_atom": 3.9, "centre_eV": null, "lower_mark_eV": null, "upper_mark_eV": -0.8}, "Se 4p": {"electrons_per_atom": 4.4, "centre_eV": -3.18, "lower_mark_eV": -5.1, "upper_mark_eV": -1.2}}, "states_at_the_fermi_level_per_eV_per_atom": 0.35, "mean_states_per_eV_per_atom_in_ranges_from_the_fermi_level": {"−1.5 to 0 eV": 0.4, "−0.3 to 0 eV": 0.33, "0 to 0.3 eV": 0.4, "0 to 1.5 eV": 0.63}, "shares_at_the_fermi_level_percent": {"Se 4p": 47, "Nb 4d": 35, "Mn 3d": 14, "the rest": 5}, "states_at_the_fermi_level_per_eV_per_atom_of_its_element": {"Mn 3d": 0.29, "Nb 4d": 0.74, "Se 4p": 0.25}}, "ground_state": {"method": "r²SCAN+rVV10", "program": "our DFT code", "energy_above_hull_meV_per_atom": 58, "magnetic_order": "ferromagnetic"}, "notes_on_the_results": {"notes": ["Part of Nb 4d lies far down, among the s bands, which pull its lower mark down to −8.9 eV, and can pull its centre too, which comes out at −3.45 eV, so neither is given as a value.", "Within 1.5 eV of the Fermi level the density of states, per eV and atom and averaged over about 0.1 eV, is highest (0.82) at the upper end of that range. Within 1.5 eV of the Fermi level it is lowest (0.31) at −0.30 eV."]}, "run_times": {"this_property": ["Our DFT code, r²SCAN+rVV10 single point with density of states, 2 runs (6 atoms, 2,178-point k-mesh for the density of states, spin-polarised): 48 s (360 k-points) and 72 s (1,215 k-points) on 16 vCPUs (AMD EPYC)."]}}